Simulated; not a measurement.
{"fragment": "SiH2F2", "formula": "SiH2F2", "face": "δ-Ni₂Si(100)", "about": "Part of a network of reactions for the thermal atomic layer deposition of Ni2Si on itself. The slab was cut from the crystal at rev-vdW-DF2's lattice (a = 5.016, b = 3.715, c = 7.040 Å), and is 6.9 Å thick, with its lowest 44% of atoms held and Ni outermost. In rev-vdW-DF2 it had the lowest surface energy, by only 1 to 3%, of 57 endings of 9 low-index faces that aren't polar, each in its smallest cell, at chemical potentials midway between those of the film's equilibria with its two neighbouring solids. In rev-vdW-DF2's tests of this slab with Cl, CO and an adatom, a finer k-mesh than the energies' moved an energy of adsorption by up to 0.007 eV (0.5%), a wider cell (where the site was the same) by 0.009 eV (0.7%), and more held layers by 0.07 eV (5.0%), where the percentages are of those energies' mean size. The film is taken to be this form of the crystal, though it may grow in another, or be amorphous.", "method": "Plane-wave PAW DFT. rev-vdW-DF2 made the structures and vibrations, from starts that learned potentials proposed, and r²SCAN+rVV10, optB88-vdW and RPBE are single points on those structures. optB88-vdW is close kin to rev-vdW-DF2, so their agreement shows little, and RPBE has no dispersion, so it binds large fragments too weakly. A star marks what is adsorbed. Each fragment is alone in its cell on a clean face, where a film that grows is crowded and rough. Energies are electronic, with no zero-point energy unless they say so. The slab is Ni48Si24, with its lowest 32 atoms held, in a cell of 1.05 nm² by 22.5 Å, with a dipole correction. Its k-mesh is 2×2 shifted for structures and 3×3 for energies, which are extrapolated from a Gaussian smearing of 0.2 eV. Each energy had a search for lower electronic states. rev-vdW-DF2's also tested for a magnet, and the other methods have spin only where it found one. Free molecules and solids were relaxed in rev-vdW-DF2 too, in cells and meshes of their own, and each method has one cutoff for them and the slab. Atoms count as bonded within 1.22 times the sum of their covalent radii plus 0.1 Å, and hollows of different stacking aren't told apart. Wavenumbers are with the slab held still, so by the reduced mass the stretch of a bond to one of its atoms is too low, by up to about half where that atom is much the lighter.", "search": "The learned potential PET-MAD relaxed 112 starts, which were made by bringing the free molecule down onto the face, and as that could put its centre on the slab, 48 more that were docked. It then tried 64 changes to the lowest. Another learned potential relaxed 144 more starts. DFT relaxed 5 of the proposed structures.", "known_errors": ["Against 9 binding energies of H, O and small molecules on Ru, Rh and Ir, derived from measurements, the mean absolute error was 0.33 eV (29% of the mean size) in rev-vdW-DF2, 0.49 (43%) in r²SCAN+rVV10, 0.33 (29%) in optB88-vdW and 0.29 (25%) in RPBE. In rev-vdW-DF2, all of them were too strong. RPBE's error is mostly that of NH₃ and two alkanes, which it binds too weakly or not at all. In rev-vdW-DF2, 7 differences between them of over 0.2 eV (0.61 on average) were 25% off, and 100% had the right sign. So rev-vdW-DF2 missed our pass mark (0.2 eV and 25%, with differences under 50% off and 85% right in sign). Trends between faces are barely tested. No measured case had a halogen, a precursor or a large ligand, or was on Mo or a compound.", "A random 75 early fragments were searched again, about three times as hard and from another seed. In rev-vdW-DF2 that found a state over 0.1 eV lower (3% of a mean formation energy) in 6 of them, by at most 0.8 eV. The larger ones among them had had about 50 to 65 starts on PET-MAD, where later ones have 112."], "first_starts_that_became_something_else_on_PET-MAD": {"SiHF2* + H*": 31}, "adsorption_energy_eV": {"reaction": "SiH2F2(g) → SiH2F2*", "rev-vdW-DF2": -1.77, "r²SCAN+rVV10": -2.13, "optB88-vdW": -1.63, "RPBE": -1.15, "range": "0.98 eV, 59% of their mean size (0.50 eV without RPBE)", "signs": "agree"}, "formation_energy_eV": {"reaction": "2 HF(g) + SiH4(g) → SiH2F2* + 2 H2(g)", "rev-vdW-DF2": -4.24, "r²SCAN+rVV10": -4.73, "optB88-vdW": -4.21, "RPBE": -3.37, "range": "1.36 eV, 33% of their mean size (0.52 eV without RPBE)", "signs": "agree"}, "desorption": {"about": "Whole, by detailed balance with an ideal gas, assuming that every collision sticks with no barrier, on 15 sites a nm². It may react sooner. The adsorbate's atoms vibrate harmonically on a rigid slab, with imaginary modes and those under 50 cm⁻¹ raised to that, which understates the entropy of what is loosely bound.", "°C": [200, 300, 400], "rev-vdW-DF2_zero_point_change_on_adsorbing_eV": -0.03, "free_energy_of_adsorption_at_10_Pa_eV": {"rev-vdW-DF2": [-0.55, -0.3, -0.05], "r²SCAN+rVV10": [-0.91, -0.66, -0.41], "optB88-vdW": [-0.41, -0.16, 0.09], "RPBE": [0.07, 0.33, 0.57]}, "log10_rate_constant_per_s": {"rev-vdW-DF2": [-1.9, 1.3, 3.5], "r²SCAN+rVV10": [-5.7, -1.8, 0.9], "optB88-vdW": [-0.4, 2.6, 4.6], "RPBE": [4.8, 6.8, 8.2], "range": [10.5, 8.6, 7.3], "range_without_RPBE": [5.3, 4.4, 3.7]}}, "in_rev-vdW-DF2": {"bonded": "Si to 2 Ni; H to 1 Ni (×2)", "bonds_to_the_slab_Å": {"Si2–Ni(s)": [2.3, 2.3], "H3–Ni(s)": [1.52], "H4–Ni(s)": [1.52]}, "own_bonds_Å": {"F1–Si2": 1.61, "Si2–H3": 1.79, "Si2–H4": 1.79, "Si2–F5": 1.61}, "bader_charge_e": -0.07, "bader_charges_e": {"F1": -0.85, "Si2": 2.33, "H3": -0.35, "H4": -0.35, "F5": -0.85}, "work_function_eV": {"clean": 4.95, "with_it": 5.58}, "d_band_centre_of_the_bonded_atoms_when_clean_eV": -1.33, "largest_move_of_a_slab_atom_Å": 0.35, "wavenumbers_cm-1": "42 107 127 160 178 321 322 503 515 797 867 882 885 1802 1803", "poses_and_their_eV_above_it_on_the_structures_mesh": [["Si to 2 Ni; H to 1 Ni (×2)", 0.0], ["Si to 2 Ni; H to 1 Ni (×2)", 0.08]], "structure_Å": "F1 0.00 0.00 2.51; Si2 0.94 0.99 1.65; H3 -0.32 2.26 1.58; H4 2.27 -0.20 1.58; F5 1.77 1.87 2.71; Ni(s) -0.21 2.19 0.06; Ni(s) 2.20 -0.09 0.06"}, "run_times": ["a search for a fragment's poses with the learned potential PET-MAD (77 atoms): 1,851 s on 16 vCPUs (Intel Xeon).", "relaxations with a learned potential, and not DFT (77 atoms): 20 s on one shared H100.", "rev-vdW-DF2 relaxation of a slab, 6 runs (72 to 77 atoms): 23 to 93 s each on 16 vCPUs (AMD EPYC, Intel Xeon).", "rev-vdW-DF2 single point on a slab, with a search for lower electronic states, 3 runs (72 to 77 atoms): 21 to 205 s each on 16 vCPUs (AMD EPYC).", "r²SCAN+rVV10 single point on a slab, with a search for lower electronic states, 2 runs (72 to 77 atoms): 88 to 89 s each on 16 vCPUs (AMD EPYC).", "optB88-vdW single point on a slab, with a search for lower electronic states, 2 runs (72 to 77 atoms): 32 to 33 s each on 16 vCPUs (AMD EPYC).", "RPBE single point on a slab, with a search for lower electronic states, 2 runs (72 to 77 atoms): 26 to 84 s each on 16 vCPUs (AMD EPYC, Intel Xeon).", "rev-vdW-DF2 force constants of an adsorbate by finite differences in the DFT code (77 atoms): 340 s on 16 vCPUs (AMD EPYC)."]}